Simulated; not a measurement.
{"formula": "SrP2", "space_group": "P2_1/c", "property": "point defect", "of": {"defect": "P vacancy", "site": ["P", "4e", 0.4309, 0.6017, 0.2831]}, "method": {"name": "HSE06 supercell at one k-point, with the atoms held where r²SCAN left them after a search in PBEsol, and corrected for its size", "program": "VASP 6.6.1, with our DFT code for the band gap and the permittivities, and pydefect 0.10.1 for the correction", "known_error": "This sort of defect wasn't checked systematically, but donors' levels deeper than 0.1 eV were 0.3 eV from measured ones on average, and anion vacancies' 0.5 eV."}, "caution": "Some of these results are doubtful; see the notes after them.", "values": {"host_band_gap_eV": 1.45, "stable_charges": null, "transition_levels": [{"charges": "+1/-1", "above_valence_band_eV": null, "below_conduction_band_eV": null}]}, "structure": {"cell": {"a": 6.152, "b": 11.947, "c": 7.499, "beta": 126.8}, "sites": [["Sr", "2a", 0, 0, 0], ["Sr", "4e", 0.2907, 0.1667, 0.6869], ["P", "4e", 0.1609, 0.6932, 0.3326], ["P", "4e", 0.2912, 0.6319, 0.9345], ["P", "4e", 0.4309, 0.6017, 0.2831]], "relaxed_in": "r²SCAN", "starting_structure": "a calculated one from the Materials Project"}, "ground_state": {"method": "r²SCAN", "program": "our DFT code", "energy_above_hull_meV_per_atom": 0, "magnetic_order": "none"}, "notes_on_the_results": {"notes": ["Charges from +3 to −1 were calculated, in a supercell of 54 atoms whose images lie 9.9 Å apart. There, at one mean-value k-point, away from Γ, VASP relaxed 18 defect structures with PBEsol, and then, with r²SCAN, the best at each charge that the defect held. A relaxation stops, often at its first step in the second functional, once it is predicted to gain under 4 meV more in the first or 8 meV in the second, and that gain is counted. One that runs out of steps may have up to 50 meV left. The size correction (after Kumagai and Oba) uses a static permittivity of 13.2 to 17.2 by axis. Of three sites it is on the one that is lowest at a charge of +1, by 0.01 and 0.01 eV in PBEsol. Its other charges were started only there, and on another site its levels may differ.", "VASP then ran HSE06 on two of the defect's structures and on the perfect cell, with the atoms held. Those are the states that were stable in r²SCAN or might become so, and the hybrid hasn't tested any other charge. The valence-band top is the perfect cell's highest level, moved by r²SCAN's step from its k-point to the true top, and the gap of 1.5 eV is HSE06's by our DFT code.", "As the Fermi level rises through the gap, the defect's charge seems to go from +1 to −1. (+1/−1) isn't settled: at a charge of 0, its hole might trap itself in so polar a crystal, and no distortion that would trap it was calculated. Whatever that state's energy, the charges +1 and −1 cross 0.67 eV above the valence-band top and 0.78 eV below the conduction-band bottom, so the acceptor level is at least that deep. The charge of +1 may not be stable at all, since the state at a charge of 0 may lie lower.", "Counting from the valence-band top, the study from r²SCAN's energies, in the same gap, has (+1/−1) unsettled at 0.67 eV. Not all of that study's levels are settled.", "At a charge of +1, one P atom nearby moves 1.4 Å, to lie between two empty sites, and then has 2 P at 2.22 to 2.38 Å. At a charge of −1, one P atom nearby moves 2.5 Å, into the empty site (so that the vacancy is then on that atom's site), and then has 1 P at 2.19 Å.", "At a charge of −1 the vacancy has moved from the site that is named to a neighbouring one, which may be of another kind. Only the nearest neighbours are listed, so longer bonds may be left out.", "The remaining notes are on the crystal's structure and ground state.", "At its size, the gap in r²SCAN is typically 20 to 40% too narrow, by our tests, and can be under half the real one."]}, "run_times": {"this_property": ["Our DFT code, r²SCAN single point (18 atoms, 20 k-points): 11 s on 4 vCPUs (AMD EPYC).", "Our DFT code, HSE06 single point with band energies (18 atoms, 40 k-points, bands at 5 k-points): 1.8 min on 32 vCPUs (AMD EPYC).", "Our DFT code, r²SCAN single point with band energies (18 atoms, 48 k-points, bands at 4 k-points): 16 s on 4 vCPUs (AMD EPYC).", "Our DFT code, r²SCAN DFPT Γ-point phonons, permittivity and Born charges with their ground state (18 atoms, 60 k-points, further k-points of its own for the field's response): 1.9 min on 16 vCPUs (AMD EPYC).", "pydefect, finite-size charge corrections, 19 runs: 2 to 3 s each on 4 vCPUs, summing to 49 s.", "Its runs, timed or not, include those on the perfect crystal, and the semilocal search for the defect's structures."]}}